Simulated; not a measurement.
{"formula": "Ca3Pt4Si2", "space_group": "C2/m", "property": "relaxed structure and formation energy", "method": {"name": "r²SCAN", "program": "our DFT code", "known_error": "On alloys and other crystals with few anions or none in our tests, it missed measured formation enthalpies by 0.05 eV per atom and volumes by 1.5% on average. Its competing phases and elements may have used any of our builds. Put on one zero, their energies agreed within 0.13 meV per atom in nine of ten, but about one magnetic run in fifty ended in another state."}, "notes": ["A learned potential took the relaxation's first steps, and DFT finished it. No distortion of lower symmetry was looked for, except any that an order of spins or orbitals brings, so the crystal may be unstable against one.", "The values with spin–orbit coupling rest on a further run, with no atom moved. All the others leave it out. In our tests on six compounds, our DFT code and VASP differed by 0.01 eV per atom on average in the coupling's effect on the formation energy.", "The hull is built from a list of measured and predicted phases of these elements, in the same method. Most of those were relaxed by a learned potential and then loosely by DFT, which in a few left the potential's cell as it was.", "In our tests the cohesive energies of 22 transition metals missed by 0.4 eV per atom on average, and a compound carries its elements' errors in proportion.", "The states at the Fermi level are averaged over about 0.1 eV.", "A label such as Ca1 counts that element's sites, in the structure's order.", "The formation energy is relative to fcc Ca, fcc Pt and diamond Si.", "Our list of phases has no other structure of this formula, so none was compared."], "structure": {"cell": {"a": 10.622, "b": 4.241, "c": 8.386, "beta": 108.83}, "sites": [["Ca", "2a", 0, 0, 0], ["Ca", "4i", 0.3751, 0, 0.3026], ["Pt", "4i", 0.1096, 0, 0.4248], ["Pt", "4i", 0.2791, 0, 0.9144], ["Si", "4i", 0.3265, 0, 0.6615]], "relaxed_in": "r²SCAN", "before_relaxation": {"source": "a calculated one from the Alexandria database", "space_group": "C2/m", "cell": {"a": 10.659, "b": 4.289, "c": 8.411, "beta": 109.02}, "sites": [["Ca", "2a", 0, 0, 0], ["Ca", "4i", 0.3743, 0, 0.3026], ["Pt", "4i", 0.1074, 0, 0.4228], ["Pt", "4i", 0.2794, 0, 0.9129], ["Si", "4i", 0.3262, 0, 0.6584]]}}, "values": {"formation_energy_eV_per_atom": -1.016, "energy_above_hull_meV_per_atom": 69, "cohesive_energy_eV_per_atom": 5.27, "band_gap_eV": 0.0, "states_at_fermi_level_per_eV_per_atom": 0.49, "unenhanced_sommerfeld_coefficient_mJ_per_K2_per_mol_of_atoms": 1.16, "density_g_per_cm3": 8.89, "volume_Å3_per_atom": 19.87, "magnetic_order": "none", "formation_energy_with_spin_orbit_eV_per_atom": -0.985, "band_gap_with_spin_orbit_eV": 0.0, "states_at_fermi_level_with_spin_orbit_per_eV_per_atom": 0.46, "dimensions_of_bonding": 3, "is_polar": false, "nearest_neighbours_Å": {"Pt–Si": 2.33, "Ca–Pt": 2.93}, "neighbours": {"Ca1": "8 Pt (4 at 3.07, 2 at 3.27 and 2 at 3.37 Å) and 4 Si at 3.55 Å", "Ca2": "8 Pt at 2.93 to 3.30 Å, 4 Si (1 at 3.09, 2 at 3.10 and 1 at 3.21 Å) and 1 Ca at 3.51 Å", "Pt1": "3 Si (2 at 2.41 and 1 at 2.51 Å), 1 Pt at 2.98 Å and 6 Ca at 3.08 to 3.37 Å", "Pt2": "1 Si at 2.33 Å, 2 Pt at 2.74 Å and 6 Ca at 2.93 to 3.27 Å", "Si": "4 Pt (1 at 2.33, 2 at 2.41 and 1 at 2.51 Å), 6 Ca at 3.09 to 3.55 Å and 2 Si at 3.41 Å"}, "lowest_mixture_of_other_formulas": [{"formula": "Ca2Pt2Si", "space_group": "Fdd2", "share_of_atoms": 0.556, "formation_energy_eV_per_atom": -1.088, "structure_is_by_analogy": true}, {"formula": "CaPt2Si", "space_group": "Cmcm", "share_of_atoms": 0.444, "formation_energy_eV_per_atom": -1.082, "structure_is_from": "our own calculations"}], "energy_above_that_mixture_meV_per_atom": 69}, "notes_on_the_results": {"notes": ["The relaxed crystal is itself among the listed phases, one from Alexandria.", "No lower state came from starting with parallel spins."]}, "run_times": {"relaxation_and_ground_state": ["The learned potential PET-MAD, first guess at the structure, which DFT may not use (9 atoms): 11 s on 4 vCPUs (AMD EPYC).", "Our DFT code, r²SCAN single point, 2 runs (9 atoms): 11 s (60 k-points, spin-polarised) and 14 s (200 k-points, light settings) on 4 vCPUs.", "Our DFT code, r²SCAN single point, 3 runs (9 atoms): from 7 s to 14 s (both of those: 200 k-points, spin-polarised, light settings) on 16 vCPUs, summing to 28 s.", "Our DFT code, r²SCAN relaxation (9 atoms, 240 k-points, 8 steps): 10 s on 16 vCPUs (AMD EPYC).", "Our DFT code, r²SCAN single point with band energies (9 atoms, 240 k-points, bands at 369 k-points): 10 s on 16 vCPUs (AMD EPYC).", "Our DFT code, r²SCAN single point with density of states (9 atoms, 98 k-points, 784-point k-mesh for the density of states): 9 s on 16 vCPUs (AMD EPYC).", "Our DFT code, r²SCAN+SOC single point with density of states (9 atoms, 98 k-points, 784-point k-mesh for the density of states): 23 s on 16 vCPUs (AMD EPYC).", "Together these used 24 vCPU-minutes."]}}